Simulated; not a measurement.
{"formula": "KO2", "space_group": "I4/mmm", "property": "relaxed structure and ground state", "method": {"name": "r²SCAN", "program": "ABINIT 10.8.3", "in_general": "The crystal is relaxed with density functional theory in ABINIT, a plane-wave PAW code, using r²SCAN, a meta-GGA functional, with spin. DFT starts from a learned potential's guess (PET-MAD or PET-OMat) where that lies near the starting structure, and from the starting structure too where the guess goes far. A few collinear magnetic orders are tried wherever a moment survives, and the relaxation keeps the starting symmetry unless such an order lowers it. All this is at 0 K, for perfectly ordered crystals, without zero-point energy, spin–orbit coupling, a Hubbard U or long-range dispersion forces. ABINIT's PAW files are the JTH set, which was made with PBE.", "caveats": ["The ground state's runs didn't search the filling of the open d or f shell, so a state of lower energy, perhaps with a gap, may have been missed.", "With this program's PAW files, the formation energies of some oxides, nitrides and fluorides lay 0.04 to 0.07 eV per atom from another program's in tests."]}, "values": {"volume_Å3_per_atom": 17.01, "density_g_per_cm3": 2.31, "formation_energy_eV_per_atom": -0.934, "band_gap_eV": 0.0, "magnetic_order": "ferrimagnetic", "net_spin_moment_μB_per_formula_unit": 0.09, "largest_atomic_spin_moment_μB": 0.33}, "structure": {"cell": {"a": 3.896, "c": 6.724}, "sites": [["K", "2a", 0, 0, 0], ["O", "4e", 0, 0, 0.4008]], "relaxed_in": "r²SCAN", "starting_structure": "a measured one from the Crystallography Open Database", "before_relaxation": {"space_group": "I4/mmm", "cell": {"a": 4.033, "c": 6.699}, "sites": [["K", "2a", 0, 0, 0], ["O", "4e", 0, 0, 0.4045]]}}, "measured": ["Measured at an unlisted temperature: a = 4.033 Å and c = 6.699 Å (Abrahams and Kalnajs, Acta Crystallographica 8, 503, 1955; COD 2310803). The relaxed volume is 6.3% smaller. In the measured cell, the relaxed fractional coordinates put every atom within 0.03 Å of its measured place."], "notes_on_the_results": {"notes": ["Relaxed KO₂: space group I4/mmm, 3 atoms in the primitive cell, 17.01 Å³ per atom, 2.31 g/cm³", "Neighbours: K has 10 O (2 at 2.70 and 8 at 2.83 Å). O has 1 O at 1.33 Å and 5 K (1 at 2.70 and 4 at 2.83 Å). The shortest K–K distance is 3.90 Å.", "Formation energy: −0.934 eV per atom, from bcc K (space group Im-3m) and O₂ molecules.", "Magnetism: undecided, since the lowest states are too close to rank with confidence. One has a net moment of 1.0 μB per formula unit, and the results here are for another, which is ferrimagnetic, with a net moment of 0.09 μB per formula unit (μ₀M = 0.020 T). Spins are parallel out to 1.33 Å, and opposed in half of the O–O pairs at 3.42 Å and in all at 3.90 Å. The moments within atomic spheres, whose radii are about 0.4 of each atom's shortest bond and so grow with it, are O 0.33 and −0.28 μB.", "This is the lowest state found from five collinear starts (one more did not converge). On the structure relaxed from parallel spins, rougher runs with fewer k-points give the states these energies in meV per O, by the share of O–O pairs that are opposed: parallel, 0; this order (half at 3.38 Å and all at 3.87 Å), +14.2; half at 3.38 Å and half at 3.87 Å, +25; all at 3.38 Å and none at 3.87 Å, +57. With each relaxed and with the full k-points, this state lies 3.2 meV per O below parallel spins. The list leaves out the state without moments, which lies at +150.", "This order ends lower than in the list, after a relaxation that strains the crystal by up to 1.6%.", "Band gap (r²SCAN): none, as the valence and conduction bands overlap, by at least 0.30 eV. The density of states at the Fermi level, averaged over about 0.1 eV, is 0.25 per eV per atom. Its spin polarisation is 24%, in favour of the minority spin. It isn't a half-metal: the minority spin has a gap of 0.24 eV, but the Fermi level lies 0.09 eV below it. But its O₂ or O₃ groups have unpaired electrons, which r²SCAN spreads into a band. The superoxides of K, Rb and Cs are really insulators (Kováčik et al., 2012, arXiv:1206.1423), and this crystal may well be one too."]}, "run_times": {"this_calculation": ["ABINIT, r²SCAN single point, 9 runs: from 22 s (3 atoms, 245 k-points, light settings) to 27 min (6 atoms, 128 k-points, spin-polarised, light settings) on 16 vCPUs, summing to 57 min.", "The learned potential PET-OMat, finite-difference Hessian to precondition DFT's relaxation, 4 runs: from 7 s to 13 s (both of those: 3 atoms) on 4 vCPUs, summing to 42 s.", "ABINIT, r²SCAN relaxation, 4 runs (spin-polarised, 3 steps): from 3.2 min (3 atoms, 432 k-points) to 1.7 h (6 atoms, 1,152 k-points) on 16 vCPUs, summing to 2.1 h.", "ABINIT, r²SCAN single point, with its SCF unconverged, 2 runs (12 atoms, 64 k-points, spin-polarised, light settings): 67 to 68 min each on 16 vCPUs (AMD EPYC).", "ABINIT, check of an input that wasn't run, unfinished: 1 s on 16 vCPUs (AMD EPYC).", "ABINIT, r²SCAN single point with band energies (6 atoms, 1,152 k-points, bands at 885 k-points, spin-polarised): 27 min on 16 vCPUs (AMD EPYC).", "Together these used 92 vCPU-hours."]}}